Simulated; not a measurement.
{"formula": "Ba2Mg6Al3", "space_group": "P-62m", "property": "optical response and colour of a metal", "method": {"name": "r²SCAN", "program": "dft", "known_error": "In our tests on 21 metals, its reflectance near 633 nm missed the measured one by 4 percentage points in the median, but by 19 to 28 in copper, TiN and AuAl₂, and in an earlier test by 38 in VN."}, "notes": ["The spectrum is that of independent particles, without local fields or spin–orbit coupling. The free electrons' damping isn't calculated, but taken as 0.1 eV. The transitions between bands are smeared by 0.1 eV, and their lifetimes, which would smooth peaks and dips, are left out.", "A reflectance is a flat surface's at normal incidence, and the colour is that of its mirror reflection in daylight. They and ε are means over polarisations. The film is free-standing and has that mean ε, and the sunlight is AM1.5G. The sphere is far smaller than the wavelength, and a value for a range is a mean over photon energy. The dip is the lowest clear local minimum from 390 to 750 nm, and its place is only rough.", "The lowest plasmon is taken as the first energy at which ε₁ rises through zero with an ε₂ under 2, or under 5 if that zero is sharp. The strongest peak of energy loss can lie far higher. Over 8 eV ε₁ often grazes zero, so the plasmon can be many eV wide, and another zero could have counted. Its energy hasn't been tested against measurement."], "structure": {"cell": {"a": 8.775, "c": 4.778}, "sites": [["Ba", "2c", "1/3", "2/3", 0], ["Mg", "3f", 0.2015, 0, 0], ["Mg", "3g", 0.715, 0, 0.5], ["Al", "3g", 0.3708, 0, 0.5]], "relaxed_in": "r²SCAN", "starting_structure": "a calculated one from the Alexandria database"}, "values": {"unscreened_plasma_energy_of_free_electrons_eV": 3.16, "least_unscreened_plasma_energy_over_polarisations_eV": 2.32, "polarisation_of_plasmon_and_onset": "along c", "lowest_plasmon_eV": 10.32, "interband_onset_eV": null, "reflectance_percent": {"450 nm": 60, "550 nm": 53, "633 nm": 53, "650 nm": 54}, "permittivity_at_633_nm": {"ε1": -2.3, "ε2": 15}, "dip_in_reflectance": {"wavelength_nm": 590, "reflectance_percent": 50}, "interband_ε2": {"0.5 eV": 83, "0.75 eV": 46, "1 eV": 25, "1.25 eV": 22, "1.5 eV": 18, "2 eV": 15, "3 eV": 10, "5 eV": 2.4}, "plasmonic_quality_−ε1/ε2_at_633_nm": 0.15, "colour_CIELAB": {"L*": 78, "a*": 0, "b*": -6, "C*": 6}, "sunlight_absorbed_by_an_opaque_piece_percent": 38, "daylight_through_a_10_nm_film_percent": 28, "width_of_hyperbolic_range_eV": 0.0, "absorption_of_a_small_sphere_in_water_um2_per_um3": {"400 to 700 nm": 19, "700 to 1350 nm": 7.1}, "mean_interband_ε2_from_800_to_2500_nm": 35}, "ground_state": {"method": "r²SCAN", "program": "dft", "energy_above_hull_meV_per_atom": 99, "magnetic_order": "none"}, "notes_on_the_results": {"notes": ["The free electrons' plasma energy is 3.16 eV (2.3 across c and 4.4 along c). The plasmon is given for light polarised along c, where the crystal conducts best. That polarisation's ε₁ first rises through zero at 1.74 eV, but with an ε₂ of 9.8 that is too damped to count as a plasmon. The lowest zero that is sharp, or has little loss, is the plasmon at 10.32 eV.", "For light polarised along c, the ε₂ of the transitions between bands is already over 1 at 0.3 eV, the lowest energy that is looked at, so no onset is given. A clear window, in which it stays under 1 just above the plasmon, is looked for only where the plasmon lies under 5 eV.", "At 633 nm, by axis, ε is −3.9 + 11i across c and 0.89 + 22i along c.", "The absorption of a small sphere of it in water has no strong, clear peak between 0.5 and 5 eV, but rises to 219 μm² per μm³ by 5 eV. The sphere's plasmon needs ε₁ near −3.5 and a small ε₂.", "From 1.74 eV to 1.97 eV, ε₁ is negative for one polarisation and positive for another, and that is the widest of several such stretches. But to count as hyperbolic it has to be larger in size than ε₂ in both, and no such range is 0.05 eV wide. Within that stretch it comes nearest at 1.84 eV, where ε is −6.7 + 14i across c and 4.5 + 14i along c."]}, "run_times": {"this_property": ["r²SCAN single point with independent-particle optics (11 atoms, 225 k-points, 144 bands, k·p interpolation between the k-points): 2.1 min on 4 vCPUs (Intel Xeon)."]}}